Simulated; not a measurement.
{"formula": "SnO2", "crystal": "SnO2", "space_group": "P4_2/mnm", "property": "how much a point defect lowers the lattice thermal conductivity", "of": {"defect": "C on O's site", "site": "4f (0.3058, 0.3058, 0)", "charge": 4, "unpaired_electrons": 0, "guest's_distance_from_that_site_in_r²SCAN_Å": 2.97, "masses_amu": {"C": 12.0, "O": 16.0}, "1e20_per_cm3_as_percent_of_the_atoms": 0.12}, "series": ["Defects on O's site in SnO2, at a charge of +4, as scatterers of heat", "C on O's site in SnO2, at each charge, as a scatterer of heat", "C on O's site in different crystals, at a charge of +4, as a scatterer of heat"], "method": {"programs": "VASP 6.6.1 for the forces, phono3py 4.13 for three-phonon scattering and the Boltzmann equation, FourPhonon 1.3 for four-phonon scattering, and our own scripts for the sum over the three lowest branches, isotope scattering (by Tamura's formula), relaxations, force constants and T-matrix", "steps": ["The defect's spin and starting structure were taken from a separate search of ours in VASP, among several structures.", "It was relaxed in r²SCAN in supercells of 72 and 192 sites, and from r²SCAN's structure in HSE06 and in PBEsol in 72, each at that method's own lattice constants, in a uniform background charge. Its distances and stretching constants are given for the large supercell in r²SCAN, and for the small one in the other two.", "In each of those, force constants were calculated for the guest and its first neighbours, and for any far-moved or spin-bearing atoms and their neighbours, by moves of ±0.02 Å, with symmetry used for equivalent atoms. In r²SCAN's small supercell that was done for the nearest 27 atoms, out to about the second neighbours, and every method takes the outer ones' part from there. HSE06 and PBEsol take the change from the small supercell to the large one from r²SCAN. Further out, to about 9 Å, the change in the force constants comes from the defect's strain and the pure crystal's third-order constants.", "Each phonon's rate of scattering is the T-matrix's, which holds to all orders for one defect in an endless crystal (after Mingo and others, 2010). It's averaged over the defect's orientations, multiplied by the concentration, and added to the phonon's other rates. A rate that is given for a frequency is a weighted mean over the phonons within about 12% of it, each scaled to it as the fourth power (or within about 20% and as the square, for the pure crystal's). So near a sharp resonance it can be far from the rate at that very frequency. Mass and bonds interfere, so their separate parts don't add up to the whole. A resonance here is a frequency at which one scattering channel's phase shift rises through an odd multiple of π/2, where that channel scatters as strongly as it can. It may be sharp or very broad, and is counted only if the shift goes on by at least 0.1π before it falls back. The shifts are found with the crystal's spectrum smoothed over about 0.2% of its highest frequency, so a resonance that needs a sharper feature of that spectrum, such as a flat band's edge, isn't counted. In 200 tests on coarser grids of frequencies and wavevectors, 96% gave the same result within 3%. In the others the lowest resonance moved by up to 60%, or was found on only one grid.", "The pure crystal was relaxed in each method, at 0 K and with no thermal expansion. HSE06's was relaxed in r²SCAN with the hybrid's change in the forces and stress added, as found in a supercell of 72 atoms.", "Its harmonic force constants come from moving each atom by ±0.02 Å, in r²SCAN in a supercell of 192 atoms. HSE06's and PBEsol's are those, plus the method's own difference from r²SCAN in 72 atoms. Each supercell has one k-point, away from Γ, and a cutoff of 420 eV. The dipoles' long-range part has VASP's Born charges in PBEsol, and the electronic permittivity in r²SCAN from our DFT code. It's multiplied by 1.06 in HSE06 and 0.89 in PBEsol, as fitted to their distant force constants.", "Its third- and fourth-order constants were fitted to the forces in small, randomly shaken supercells, in r²SCAN and in PBEsol. HSE06 has no fit of its own. It takes r²SCAN's, with the third order multiplied by 1.00, the ratio of the two methods' cubic forces in one shaken supercell.", "The conductivity is the lattice's alone, with three-phonon, four-phonon and natural isotope scattering, and is a mean over directions unless one is named. Relaxation times were summed over a mesh of 7,225 wavevectors, except in the three lowest branches, which our own script summed over 6,000 distinct ones that crowd towards Γ. There the three- and four-phonon rates are interpolated, with the three-phonon ones near Γ calculated on meshes two and four times as fine. For longer waves than were calculated, both are taken to fall as the square of the frequency. What the full solution of the Boltzmann equation adds to the relaxation times' result was taken from a mesh of 1,053 wavevectors, and the tunnelling between branches was added."], "known_error": "This method missed our pass mark against measurements at 300 K. For 11 impurities that give few free carriers, r²SCAN's added thermal resistivity is typically off by a factor of 1.6, either way, where the mark was 1.5. The worst three are off by 2.5 to 3, and the conductivity itself typically by 22%. Of 21 pairs of their samples that differ clearly, 15 are in the right order. A twelfth impurity gave no result. No oxide is in that check. It's much worse for dopants that give free carriers. For five in Si, 3C-SiC and GaN, the measured added resistivity is typically four times r²SCAN's, and can be far more, probably because the carriers' own scattering is left out. So these values aren't those of a crystal with that many free carriers. The change in the force constants is cut off beyond the nearest atoms, in every method alike. Against r²SCAN's own forces for a frozen sound wave, on ten dopants, that put the bonds' part of the scattering off by about 10% in the middle of the acoustic band, and by a typical factor of 1.5 (2.7 at worst) at the lowest frequencies tested, either way. Against published calculations of 12 defects, r²SCAN's added resistivity is within 40% for nine. For three shallow dopants it's about two to four times smaller than theirs, which we haven't explained."}, "results": {"r²SCAN": {"mean_conductivity_at_300_K_without_free_carriers_W_per_m_K": {"pure": 47.4, "1e17 per cm³": 47.3, "1e18 per cm³": 46.1, "1e19 per cm³": 38.0, "1e20 per cm³": 18.7, "1e21 per cm³": 6.04}, "defects_per_cm3_that_lower_it_by": {"a tenth": 4.1e+18, "half": 5.6e+19}, "with_1e20_defects_per_cm3": {"fall_at_300_K_percent": 61, "added_thermal_resistivity_at_300_K_m_K_per_kW": 32, "conductivity_at_300_K_with_part_of_the_scattering_W_per_m_K": {"the change of mass alone": 47.3, "the change of the bonds alone": 18.7}, "other_conductivities_W_per_m_K": {"across c, at 300 K": {"pure": 41.5, "with_defects": 16.5}, "along c, at 300 K": {"pure": 59.2, "with_defects": 23.1}, "at 200 K": {"pure": 80.8, "with_defects": 23.9}, "at 400 K": {"pure": 33.2, "with_defects": 15.5}, "at 600 K": {"pure": 20.8, "with_defects": 11.8}, "with boundaries that limit free paths to 20 nm, at 300 K": {"pure": 12.1, "with_defects": 7.41}, "with boundaries that limit free paths to 100 nm, at 300 K": {"pure": 23.9, "with_defects": 10.4}, "with boundaries that limit free paths to 1000 nm, at 300 K": {"pure": 37.8, "with_defects": 13.6}}, "below_which_half_of_the_heat_is_carried_by_relaxation_times_at_300_K": {"frequency_THz": {"pure": 3.1}, "free_path_nm": {"pure": 80}}, "mean_scattering_rates_of_phonons_at_300_K_per_ns": {"1.5 THz": {"by_the_defects": 40, "by_their_mass_alone": 0.00079, "by_their_bonds_alone": 41, "in_the_pure_crystal": 15}, "2 THz": {"by_the_defects": 220, "by_their_mass_alone": 0.0023, "by_their_bonds_alone": 220, "in_the_pure_crystal": 26}, "3 THz": {"by_the_defects": 220, "by_their_mass_alone": 0.01, "by_their_bonds_alone": 220, "in_the_pure_crystal": 52}, "4 THz": {"by_the_defects": 170, "by_their_mass_alone": 0.048, "by_their_bonds_alone": 170, "in_the_pure_crystal": 90}, "6 THz": {"by_the_defects": 200, "by_their_mass_alone": 0.66, "by_their_bonds_alone": 200, "in_the_pure_crystal": 170}, "8 THz": {"by_the_defects": 200, "by_their_mass_alone": 12, "by_their_bonds_alone": 200, "in_the_pure_crystal": 230}}}, "lowest_resonance": {"frequency_THz": 2.0}, "the_guest's_neighbours": [{"to": "1 O", "distance_Å": 1.29, "stretching_constant_eV_per_Å2": 32.3}, {"to": "2 O", "distance_Å": 1.3, "stretching_constant_eV_per_Å2": 29.7}, {"to": "1 O", "distance_Å": 2.56, "stretching_constant_eV_per_Å2": -1.1}, {"to": "1 Sn", "distance_Å": 2.73, "stretching_constant_eV_per_Å2": 3.3}, {"to": "1 Sn", "distance_Å": 3.63, "stretching_constant_eV_per_Å2": 2.5}, {"to": "1 Sn", "distance_Å": 5.01, "stretching_constant_eV_per_Å2": 0.2}], "O's_neighbours_in_the_pure_crystal": [{"to": "3 Sn", "distance_Å": 2.07, "stretching_constant_eV_per_Å2": 7.8}, {"to": "1 O", "distance_Å": 2.62, "stretching_constant_eV_per_Å2": 4.7}], "principal_stiffnesses_against_moving_that_atom_alone_eV_per_Å2": {"C": [22.0, 61.7, 66.4], "O in the pure crystal": [4.5, 16.4, 24.6]}}, "HSE06": {"mean_conductivity_at_300_K_without_free_carriers_W_per_m_K": {"pure": 47.9, "1e17 per cm³": 47.8, "1e18 per cm³": 46.6, "1e19 per cm³": 38.4, "1e20 per cm³": 19.1, "1e21 per cm³": 6.16}, "defects_per_cm3_that_lower_it_by": {"a tenth": 4.1e+18, "half": 5.7e+19}, "with_1e20_defects_per_cm3": {"fall_at_300_K_percent": 60, "added_thermal_resistivity_at_300_K_m_K_per_kW": 32, "conductivity_at_300_K_with_part_of_the_scattering_W_per_m_K": {"the change of mass alone": 47.8, "the change of the bonds alone": 19.1}, "other_conductivities_W_per_m_K": {"across c, at 300 K": {"pure": 41.7, "with_defects": 16.8}, "along c, at 300 K": {"pure": 60.4, "with_defects": 23.6}, "at 200 K": {"pure": 82.1, "with_defects": 24.4}, "at 400 K": {"pure": 33.6, "with_defects": 15.9}, "at 600 K": {"pure": 21.0, "with_defects": 12.0}, "with boundaries that limit free paths to 20 nm, at 300 K": {"pure": 12.4, "with_defects": 7.6}, "with boundaries that limit free paths to 100 nm, at 300 K": {"pure": 24.1, "with_defects": 10.7}, "with boundaries that limit free paths to 1000 nm, at 300 K": {"pure": 38.1, "with_defects": 13.9}}, "below_which_half_of_the_heat_is_carried_by_relaxation_times_at_300_K": {"frequency_THz": {"pure": 3.1}, "free_path_nm": {"pure": 83}}, "mean_scattering_rates_of_phonons_at_300_K_per_ns": {"1.5 THz": {"by_the_defects": 35, "by_their_mass_alone": 0.00076, "by_their_bonds_alone": 35, "in_the_pure_crystal": 14}, "2 THz": {"by_the_defects": 210, "by_their_mass_alone": 0.0022, "by_their_bonds_alone": 210, "in_the_pure_crystal": 25}, "3 THz": {"by_the_defects": 230, "by_their_mass_alone": 0.0089, "by_their_bonds_alone": 230, "in_the_pure_crystal": 51}, "4 THz": {"by_the_defects": 170, "by_their_mass_alone": 0.034, "by_their_bonds_alone": 170, "in_the_pure_crystal": 90}, "6 THz": {"by_the_defects": 200, "by_their_mass_alone": 0.61, "by_their_bonds_alone": 200, "in_the_pure_crystal": 170}, "8 THz": {"by_the_defects": 190, "by_their_mass_alone": 9.9, "by_their_bonds_alone": 190, "in_the_pure_crystal": 220}}}, "lowest_resonance": {"frequency_THz": 2.2}, "the_guest's_neighbours": [{"to": "3 O", "distance_Å": 1.29, "stretching_constant_eV_per_Å2": 32.9}, {"to": "1 O", "distance_Å": 2.58, "stretching_constant_eV_per_Å2": -1.0}, {"to": "1 Sn", "distance_Å": 2.73, "stretching_constant_eV_per_Å2": 3.5}, {"to": "1 Sn", "distance_Å": 3.65, "stretching_constant_eV_per_Å2": 2.8}, {"to": "1 Sn", "distance_Å": 5.04, "stretching_constant_eV_per_Å2": 0.1}], "O's_neighbours_in_the_pure_crystal": [{"to": "3 Sn", "distance_Å": 2.06, "stretching_constant_eV_per_Å2": 7.6}, {"to": "1 O", "distance_Å": 2.61, "stretching_constant_eV_per_Å2": 5.0}], "principal_stiffnesses_against_moving_that_atom_alone_eV_per_Å2": {"C": [24.1, 66.6, 71.1], "O in the pure crystal": [4.9, 16.7, 24.6]}}, "PBEsol": {"mean_conductivity_at_300_K_without_free_carriers_W_per_m_K": {"pure": 38.6, "1e17 per cm³": 38.5, "1e18 per cm³": 37.6, "1e19 per cm³": 31.4, "1e20 per cm³": 15.7, "1e21 per cm³": 5.1}, "defects_per_cm3_that_lower_it_by": {"a tenth": 4.5e+18, "half": 6e+19}, "with_1e20_defects_per_cm3": {"fall_at_300_K_percent": 59, "added_thermal_resistivity_at_300_K_m_K_per_kW": 38, "conductivity_at_300_K_with_part_of_the_scattering_W_per_m_K": {"the change of mass alone": 38.5, "the change of the bonds alone": 15.7}, "other_conductivities_W_per_m_K": {"across c, at 300 K": {"pure": 33.7, "with_defects": 13.9}, "along c, at 300 K": {"pure": 48.3, "with_defects": 19.3}, "at 200 K": {"pure": 65.4, "with_defects": 20.0}, "at 400 K": {"pure": 27.1, "with_defects": 13.0}, "at 600 K": {"pure": 16.9, "with_defects": 9.85}, "with boundaries that limit free paths to 20 nm, at 300 K": {"pure": 10.9, "with_defects": 6.71}, "with boundaries that limit free paths to 100 nm, at 300 K": {"pure": 20.7, "with_defects": 9.22}, "with boundaries that limit free paths to 1000 nm, at 300 K": {"pure": 31.4, "with_defects": 11.7}}, "below_which_half_of_the_heat_is_carried_by_relaxation_times_at_300_K": {"frequency_THz": {"pure": 3.0}, "free_path_nm": {"pure": 68}}, "mean_scattering_rates_of_phonons_at_300_K_per_ns": {"1.5 THz": {"by_the_defects": 130, "by_their_mass_alone": 0.00091, "by_their_bonds_alone": 130, "in_the_pure_crystal": 19}, "2 THz": {"by_the_defects": 170, "by_their_mass_alone": 0.0027, "by_their_bonds_alone": 170, "in_the_pure_crystal": 33}, "3 THz": {"by_the_defects": 190, "by_their_mass_alone": 0.018, "by_their_bonds_alone": 190, "in_the_pure_crystal": 65}, "4 THz": {"by_the_defects": 190, "by_their_mass_alone": 0.1, "by_their_bonds_alone": 190, "in_the_pure_crystal": 110}, "6 THz": {"by_the_defects": 200, "by_their_mass_alone": 1.5, "by_their_bonds_alone": 200, "in_the_pure_crystal": 170}, "8 THz": {"by_the_defects": 210, "by_their_mass_alone": 11, "by_their_bonds_alone": 210, "in_the_pure_crystal": 310}}}, "lowest_resonance": {"frequency_THz": 1.6}, "the_guest's_neighbours": [{"to": "3 O", "distance_Å": 1.3, "stretching_constant_eV_per_Å2": 30.0}, {"to": "1 O", "distance_Å": 2.62, "stretching_constant_eV_per_Å2": -0.9}, {"to": "1 Sn", "distance_Å": 2.75, "stretching_constant_eV_per_Å2": 2.9}, {"to": "1 Sn", "distance_Å": 3.66, "stretching_constant_eV_per_Å2": 2.5}, {"to": "1 Sn", "distance_Å": 5.04, "stretching_constant_eV_per_Å2": 0.0}], "O's_neighbours_in_the_pure_crystal": [{"to": "3 Sn", "distance_Å": 2.07, "stretching_constant_eV_per_Å2": 7.3}, {"to": "1 O", "distance_Å": 2.61, "stretching_constant_eV_per_Å2": 4.4}], "principal_stiffnesses_against_moving_that_atom_alone_eV_per_Å2": {"C": [19.8, 59.6, 64.8], "O in the pure crystal": [3.7, 15.3, 22.7]}}}, "agreement": "At 300 K, 1e20 of these defects per cm³ lower the mean conductivity by 61% in r²SCAN, 60% in HSE06 and 59% in PBEsol. So the methods agree closely on the added resistivity, whose largest value is 1.20 times the smallest. Beside that of the O that it replaces, the guest's mean stiffness is 230% higher in r²SCAN, 250% higher in HSE06 and 246% higher in PBEsol. In every method the change of the bonds alone scatters more than that of mass. The lowest resonance is at 2.0 THz in r²SCAN, 2.2 THz in HSE06 and 1.6 THz in PBEsol.", "structure": {"host": {"cell_in_Å": {"r²SCAN": {"a": 4.765, "c": 3.207}, "HSE06": {"a": 4.756, "c": 3.194}, "PBEsol": {"a": 4.772, "c": 3.216}}, "sites_in_r²SCAN": [["Sn", "2a", 0.0, 0.0, 0.0], ["O", "4f", 0.3058, 0.3058, 0.0]], "starting_structure": "a measured one from the Crystallography Open Database"}, "the_guest's_place_in_r²SCAN_as_fractions_of_the_cell": [0.519, 0.78, 0.484], "nearby_atoms_in_r²SCAN_in_Å_from_the_guest_with_x_along_a_and_y_in_the_plane_of_a_and_b": [["C", 0.0, 0.0, 0.0], ["O", 0.59, -0.15, -1.14], ["O", 0.6, -0.17, 1.14], ["O", -1.3, 0.15, 0.03], ["O", 1.45, 2.11, 0.04], ["Sn", -0.44, -2.65, 0.45], ["O", -1.01, -2.33, -1.49], ["Sn", 2.36, 1.13, -1.55], ["Sn", 2.35, 1.12, 1.63], ["O", -0.99, 2.49, -1.53], ["O", -0.98, 2.48, 1.63], ["O", 1.48, -2.81, 0.07], ["Sn", -2.5, 1.11, -1.64], ["O", 3.21, 0.14, 0.04], ["Sn", -2.49, 1.12, 1.71], ["Sn", -0.18, -1.41, -3.16], ["O", -1.53, 0.1, -3.14], ["Sn", -0.07, 3.51, 0.05], ["O", -1.52, 0.06, 3.2]]}, "notes": {"on all the methods": ["These values are for this defect alone, spread at random, with no clusters or precipitates. The higher concentrations may be far more than the crystal can dissolve.", "A charged defect comes with free carriers or with other defects that balance its charge, and their own scattering is left out, as is any heat that carriers conduct. For a shallow dopant, the free carriers can scatter more than the dopant does.", "The charge's pull on the ions is included only within the supercell. In 16 tests in r²SCAN, carrying it on to 11 Å by Coulomb's law typically raised the added resistivity by about 10% (from −4 to +21%), so it's probably a little low here, unless other charges screen that pull. The rates at the lowest frequencies typically rose by half, and at most nearly threefold, while some others fell. In 56 more tests it moved the lowest resonance by over 10% in about a tenth, and at most by a factor of two.", "In r²SCAN the guest has moved 3.0 Å off the site of the O that it replaces, so it isn't a plain substitution, and is more like an interstitial beside a vacancy.", "Spin–orbit coupling is left out.", "In r²SCAN, the added resistivity at 1e20 per cm³ changes by 2.6% without the finest mesh of wavevectors, by relaxation times, and by 1.6% if the second neighbours' own force constants come from the strain alone.", "The pure crystal's own force constants and scattering rates were calculated once beforehand, in 563 core-hours, which the runs below leave out.", "VASP prints its BRMIX warning once in a charged cell's first, rough run, since that starts from neutral atoms' density. That one is harmless."], "on HSE06": ["One distortion of the atoms around the defect is nearly unstable, with 4.7% of its stiffness in the pure crystal. Small errors in the force constants then matter much, so these values are rough."]}, "run_times": ["r²SCAN relaxation in VASP (72 atoms): 942 s on 16 vCPUs (AMD EPYC).", "r²SCAN force constants in VASP, 7 runs (72 atoms): 1,401 to 2,327 s each on 16 vCPUs (AMD EPYC).", "the change in the force constants, and the supercell's stability, 8 runs: 1 to 3 s each on 4 vCPUs (AMD EPYC, Intel Xeon).", "r²SCAN relaxation in VASP, 3 runs (192 atoms): 1,588 to 3,032 s each on 32 vCPUs (AMD EPYC).", "r²SCAN force constants in VASP, 13 runs (192 atoms): 2,386 to 4,970 s each on 32 vCPUs (AMD EPYC, Intel Xeon).", "the T-matrix, and the Boltzmann equation in phono3py, 3 runs: 202 to 337 s each on 16 vCPUs (AMD EPYC, Intel Xeon).", "the scattering's phase shifts, for any resonances, 3 runs: 59 to 95 s each on 16 vCPUs (AMD EPYC, Intel Xeon).", "HSE06 relaxation in VASP, 2 runs (72 atoms): 552 to 1,630 s each on 32 vCPUs (AMD EPYC, Intel Xeon).", "HSE06 force constants in VASP, 13 runs (72 atoms): 1,354 to 1,961 s each on 32 vCPUs (AMD EPYC, Intel Xeon).", "PBEsol relaxation in VASP (72 atoms): 455 s on 16 vCPUs (Intel Xeon).", "PBEsol force constants in VASP, 2 runs (72 atoms): 457 to 2,810 s each on 16 vCPUs (AMD EPYC, Intel Xeon)."]}